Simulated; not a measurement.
{"formula": "AgPd(BF4)2", "space_group": "C2/m", "property": "effective masses", "method": {"name": "r²SCAN without spin–orbit coupling or phonons, as the bare bands' conductivity masses, averaged over each edge's carriers at 300 K", "program": "The DFT code and BoltzTraP2 26.3.1"}, "notes": ["A carrier's mass is the harmonic mean over directions.", "The distance to the next band is the least at one k-point, among the states within 0.1 eV of the edge.", "A density-of-states mass is that of one band with both spins which would hold as many carriers.", "The moments are held in their order, which a real crystal may have lost at 300 K. Another order, even of nearly the same energy, can halve or double a heavy mass.", "Values are capped at 50 mₑ. A heavier mass is only rough, and the interpolation's noise can make it far too light.", "Coordinates of k are in the reciprocal axes of the conventional cell.", "The remaining notes are on the crystal's structure and ground state.", "r²SCAN can choose the wrong magnetic order, or give one to a crystal that really has none."], "caution": "Some of these results are doubtful; see the notes after them.", "values": {"electron_mass_mₑ": "over 50", "electron_masses_by_direction_mₑ": {"along b": 24, "at 17° from c": "over 50", "at 17° from the normal to the bc plane": "over 50"}, "electron_density_of_states_mass_mₑ": 16, "effective_density_of_conduction_states_at_300_K_per_cm3": 1.6e+21, "conduction_bottom_at": "near k = (0.54, 0, 0.34)", "distance_to_the_next_conduction_band_of_its_spin_eV": 1.24, "distance_to_the_conduction_bottom_of_the_other_spin_eV": 1.11, "hole_mass_mₑ": "over 50", "hole_masses_by_direction_mₑ": {"at 3° from a": "over 50", "along b": "over 50", "at 3° from the normal to the ab plane": "over 50"}, "hole_density_of_states_mass_mₑ": 28, "effective_density_of_valence_states_at_300_K_per_cm3": 3.7e+21, "valence_top_at": "zone-boundary point k = (1, 0, 0)", "distance_to_the_next_valence_band_of_its_spin_eV": 0.21, "distance_to_the_valence_top_of_the_other_spin_eV": 0.64}, "structure": {"cell": {"a": 9.136, "b": 5.053, "c": 7.444, "beta": 97.87}, "sites": [["Ag", "2a", 0, 0, 0], ["Pd", "2c", 0, 0, 0.5], ["B", "4i", 0.3168, 0, 0.8021], ["F", "4i", 0.1593, 0, 0.7492], ["F", "4i", 0.3425, 0, 0.9896], ["F", "8j", 0.1251, 0.2732, 0.2681]], "relaxed_in": "r²SCAN", "starting_structure": "a calculated one from the Alexandria database"}, "ground_state": {"method": "r²SCAN", "program": "dft", "energy_above_hull_meV_per_atom": 74, "magnetic_order": "ferromagnetic", "kind_of_order_is_decided_in_this_method": false}, "notes_on_the_results": {"notes": ["The conduction band comes within 0.02 eV of its bottom at the zone-boundary point k = (1, 0, −0.5) too.", "Electrons, whose edge lies at a point near k = (0.54, 0, 0.34): 24.0 mₑ along b, 84 at 17° from c and 390 at 17° from the normal to the bc plane, with a harmonic mean of 53. Their band comes within 0.02 eV of that edge at the zone-boundary point k = (1, 0, −0.5), where the gap counts as direct. Their density-of-states mass, that of one band with both spins which would hold as many carriers as all their valleys do, is 15.8 mₑ. At the edge's own wavevector, the next band of its spin lies 2.41 eV higher. Among the states within 0.1 eV of the edge, that vertical distance falls to about 1.24 eV. The other spin's edge lies about 1.11 eV higher.", "The valence band comes within 0.02 eV of its top at the zone-boundary point k = (1, 0, −0.5) too.", "Holes, whose edge lies at the zone-boundary point k = (1, 0, 0): 140 mₑ at 3° from a, 340 along b and 1200 at 3° from the normal to the ab plane, with a harmonic mean of 280. Their band comes within 0.02 eV of that edge at the zone-boundary point k = (1, 0, −0.5), where the gap counts as direct. Their density-of-states mass, that of one band with both spins which would hold as many carriers as all their valleys do, is 27.8 mₑ. At the edge's own wavevector, the next band of its spin lies 0.34 eV lower. Among the states within 0.1 eV of the edge, that vertical distance falls to about 0.21 eV. The other spin's edge lies about 0.64 eV lower.", "HSE06 puts the conduction bottom at Γ, so the electrons' masses may differ from these.", "The gap of these bands, 1.18 eV, is well under HSE06's, 3.37, so their edges may be other states than the real ones, or have other shapes.", "The remaining notes are on the crystal's structure and ground state.", "The crystal's relaxation began in space group P-3m1 with 12 atoms in the primitive cell, and didn't keep that symmetry.", "The magnetic order is undecided, since the lowest states are too close to rank with confidence.", "Without a U, the gap in r²SCAN of a compound with moments on an open d shell can be several times too narrow."], "on_the_method": {"known_error": "We have no test on magnets or on bands as narrow as its electrons' and holes', whose masses depend strongly on the functional, and whose real carriers often hop as small polarons."}}, "run_times": {"this_property": ["r²SCAN single point with band energies, 5 runs (12 atoms, 240 k-points, spin-polarised): from 10 s (bands at 1 k-point) to 34 s (bands at 320 k-points) on 16 vCPUs (AMD EPYC), summing to 1.8 min.", "BoltzTraP2, band interpolation and Boltzmann transport (12 atoms, 3 bands, 93 irreducible k-points): 4 s on 4 vCPUs (AMD EPYC).", "Together these used 28 vCPU-minutes."]}}